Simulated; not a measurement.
{"formula": "KAgTeI6", "space_group": "P312", "property": "relaxed structure and formation energy", "method": {"name": "r²SCAN+rVV10", "program": "our DFT code"}, "notes": ["A learned potential took the relaxation's first steps, and DFT finished it. No distortion of lower symmetry was looked for, except any that an order of spins or orbitals brings, so the crystal may be unstable against one.", "The values with spin–orbit coupling rest on a further run, with no atom moved. All the others leave it out. In our tests on six compounds, our DFT code and VASP differed by 0.01 eV per atom on average in the coupling's effect on the formation energy.", "The hull is built from a list of measured and predicted phases of these elements, in the same method. Most of those were relaxed by a learned potential and then loosely by DFT, which in a few left the potential's cell as it was.", "In our tests the cohesive energies of 22 transition metals missed by 0.4 eV per atom on average, and a compound carries its elements' errors in proportion.", "The formation energy is relative to bcc K, fcc Ag, trigonal Te and solid I₂.", "Our list of phases has no other structure of this formula, so none was compared.", "r²SCAN+rVV10 puts Cu's and Ag's filled d levels too high, so such a compound's gap is typically 1 to 2 eV too narrow, and can close.", "With spin–orbit coupling a gap in r²SCAN+rVV10 is usually too narrow, so it needn't be nearer the real one than the gap without."], "values": {"formation_energy_eV_per_atom": -0.466, "energy_above_hull_meV_per_atom": 58, "cohesive_energy_eV_per_atom": 2.17, "band_gap_eV": 1.43, "gap_is_direct": false, "least_direct_gap_eV": 1.45, "density_g_per_cm3": 4.56, "volume_Å3_per_atom": 41.95, "magnetic_order": "none", "formation_energy_with_spin_orbit_eV_per_atom": -0.455, "band_gap_with_spin_orbit_eV": 1.16, "least_direct_gap_with_spin_orbit_eV": 1.18, "dimensions_of_bonding": 3, "is_polar": false, "nearest_neighbours_Å": {"Te–I": 2.96, "Ag–I": 3.01, "K–I": 3.44}, "neighbours": {"K": "6 I at 3.44 Å [KI₆ octahedron]", "Ag": "6 I at 3.01 Å [AgI₆ octahedron, angles 83 to 96°]", "Te": "6 I at 2.96 Å [TeI₆ octahedron, angles 85 to 96°]", "I": "1 Te at 2.96 Å, 1 Ag at 3.01 Å (Te–I–Ag 96°) and 1 K at 3.44 Å"}, "lowest_mixture_of_other_formulas": [{"formula": "K2TeI6", "space_group": "P2_1/c", "share_of_atoms": 0.5, "formation_energy_eV_per_atom": -0.857, "structure_is_from": "the Materials Project"}, {"formula": "TeI4", "space_group": "Pnma", "share_of_atoms": 0.278, "formation_energy_eV_per_atom": -0.13, "structure_is_from": "the Materials Project"}, {"formula": "AgI", "space_group": "P6_3mc", "share_of_atoms": 0.222, "formation_energy_eV_per_atom": -0.269, "structure_is_from": "the Materials Project"}], "energy_above_that_mixture_meV_per_atom": 58}, "structure": {"cell": {"a": 7.691, "c": 7.37}, "sites": [["K", "1a", 0, 0, 0], ["Ag", "1d", "1/3", "2/3", 0.5], ["Te", "1f", "2/3", "1/3", 0.5], ["I", "6l", 0.3697, 0.0049, 0.7333]], "relaxed_in": "r²SCAN+rVV10", "before_relaxation": {"source": "a calculated one from the Alexandria database", "space_group": "P312", "cell": {"a": 7.827, "c": 7.787}, "sites": [["K", "1a", 0, 0, 0], ["Ag", "1d", "1/3", "2/3", 0.5], ["Te", "1f", "2/3", "1/3", 0.5], ["I", "6l", 0.372, 0.0071, 0.7215]]}}, "notes_on_the_results": {"notes": ["Through its 6 I, Ag shares edges with 3 Te. Through its 6 I, Te shares edges with 3 Ag. That count leaves out K.", "No moments survive from a start with parallel spins.", "The band gap is indirect, from a point near k = (0, 0, 0.4) to a point near k = (0.34, 0.33, 0.21). The least direct gap lies at a point near k = (0.34, 0.33, 0.2). Here k is in the reciprocal axes of the conventional cell."], "on_the_method": {"known_error": "On compounds with a large volume per atom in our tests, it missed measured formation enthalpies by 0.06 eV per atom and volumes by 1.7% on average. Its competing phases and elements may have used any of our builds. Put on one zero, their energies agreed within 0.13 meV per atom in nine of ten, but about one magnetic run in fifty ended in another state."}}, "run_times": {"relaxation_and_ground_state": ["The learned potential PET-MAD, first guess at the structure, which DFT may not use (9 atoms): 11 s on 4 vCPUs (Intel Xeon).", "Our DFT code, r²SCAN+rVV10 single point, 2 runs (9 atoms, 3×3×3 k-mesh): 11 s and 20 s (spin-polarised) on 4 vCPUs (Intel Xeon).", "Our DFT code, r²SCAN+rVV10 relaxation (9 atoms, 3×3×3 k-mesh, 6 steps): 24 s on 4 vCPUs (Intel Xeon).", "Our DFT code, r²SCAN+rVV10 relaxation (9 atoms, 5×5×5 k-mesh, 2 steps): 7 s on 16 vCPUs (Intel Xeon).", "Our DFT code, r²SCAN+rVV10 single point with band energies, 3 runs (9 atoms, 3×3×3 k-mesh): from 30 s (bands at 12 k-points) to 41 s (bands at 40 k-points) on 4 vCPUs (Intel Xeon), summing to 1.9 min.", "Our DFT code, r²SCAN+rVV10 single point with band energies (9 atoms, 3×3×3 k-mesh, bands at 48 k-points): 18 s on 16 vCPUs (Intel Xeon).", "Our DFT code, r²SCAN+rVV10+SOC single point with band energies, 2 runs (9 atoms, 3×3×3 k-mesh): 21 s (with a search for the band edges over many further k-points) and 35 s (bands at 11 k-points) on 16 vCPUs (Intel Xeon).", "Together these used 33 vCPU-minutes."]}}